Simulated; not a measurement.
{"material": "amorphous SiO₂/largely crystalline HfO₂ with an oxide layer of 75% Sc and 25% C", "family": "dipole layers between amorphous silica and largely crystalline hafnia", "design": {"dopant": "Sc", "codopant": "C", "share": 25}, "added_cations_1e14_per_cm2": {"C": 1.81, "Sc": 5.44}, "method": "Learned potentials made this structure. NEP89 quenched the two films, and PET-MAD relaxed them, and then, with every mass set to 25 u, melted the middle of the stack at 5000 K, held it at 3200 K for 4.5 ps, cooled it to 1400 K in 9 ps and then to 100 K, and relaxed it. r²SCAN at 500 eV (PAW, Γ point, dipole correction) then relaxed it for up to 12 steps, towards 0.12 eV/Å. Atoms tagged 0 stayed where the potentials put them, and those tagged 2 moved as one body. The undoped stacks' and crystalline oxides' values were calculated beforehand in the DFT code, with the same PAW files. A threshold shift is the vacuum step of a blank, which is the same stack with a layer of HfO₂, less this stack's. In trials with C alone, no chain of bonds joined the silica to the hafnia in 12 of 16 cells. The shift of such a cell is that of two separate faces with the oxide between them, and not of a bonded gate stack. About half of the carbon was free CO₂.", "check_against_measurements": "This method missed its check: for six elements, differences between mean shifts were 0.32 V off, where 0.25 was allowed and predicting no change gives 0.44. That supports a large change's direction, and not its size. The other quantities are unchecked. No measured shift was compared for C. Measured with Sc alone, in other stacks: −0.05 V for a whole film of its oxide, with fixed charge taken out (Adachi et al., ECS Transactions 11(4), 157, 2007).", "limits": "There is no silicon channel, gate metal or fixed charge, and the layer was put at the interface by hand. The potentials have no explicit long-range electrostatics. PET-MAD's energies favour large dipoles more than r²SCAN's do, so it probably exaggerates differences between layers. The slab's free faces can set its gap. The melt's height is fixed by an assumed volume for each oxide, which the added thickness mostly repeats.", "note": "This is one small glass. Its step scatters from glass to glass by 0.6 to 1.2 V, depending on the layer, so only the mean of many is a prediction. A state's shares are as the DFT code divides it among the atoms, and another division would give other shares.", "zero_of_the_shifts": "The blank only adds HfO₂ to HfO₂, which should shift nothing, yet its vacuum step lies 0.26 ± 0.05 V from that of the stack with no layer, for an unknown cause. So the zero of these shifts is unsure by about that much, and those from the blank were mostly more negative than the measured ones. This layer's mean shift is negative from the blank and positive from the stack with no layer, so the calculation doesn't show which way it moves a threshold.", "threshold_shift_of_all_cells_V": {"mean": -0.112, "standard_error": 0.085, "cells": 128, "mean_from_the_stack_with_no_layer": 0.152}, "r2SCAN": {"vacuum_step_hafnia_less_silica_eV": -2.513, "slab_gap_eV": 3.538, "highest_filled_state_shares": {"O": 0.95, "Si": 0.04, "Hf": 0.0, "Sc": 0.0, "C": 0.0}, "lowest_empty_state_shares": {"O": 0.39, "Si": 0.0, "Hf": 0.61, "Sc": 0.0, "C": 0.0}, "threshold_shift_V": 0.722, "largest_force_left_eV_per_angstrom": 0.632, "dopants": {"C": {"effective_coordination_number": 2.78, "oxygen_bond_angstrom": 1.271, "share_of_its_oxygens_on_Si": 0.33, "share_of_its_oxygens_on_Hf": 0.17}, "Sc": {"effective_coordination_number": 4.83, "oxygen_bond_angstrom": 2.066, "share_of_its_oxygens_on_Si": 0.17, "share_of_its_oxygens_on_Hf": 0.79}}, "Si_O_Si_bridges": 42, "oxygens_on_one_Si": 13, "O_O_bonds": 0}, "structure_from_the_learned_potentials": {"cell_angstrom": [10.5, 10.5, 29.0], "elements": "O O Si O Si O Si O O O O Si O Si O O Si O O O O O O Si O O O O Si O O O Si Si Si O O Si O O Si O Si O O Si Si O O Si O Si Si O Si Si O O O O O O O O O O O Si O O Si Si Hf O O Hf O Hf Hf O O O O O O Hf O Hf O O O O O Hf Hf O Hf Hf O O Hf Hf O O Hf Hf Hf O O Hf O Hf O O O O O O Hf Hf O O O Hf O Hf O O O O O O O O O O O O Hf O O O Hf Hf O Sc O O O O O Sc Sc O Sc O C C O Sc O O O O Sc", "tags": "111000110001001010101111110011110111101001001100010100001011100110110101222222112212222211212222122111211211212111222212121211211121111121121121111111111111111111111", "positions_angstrom": [[6.837, 2.692, 10.586], [2.658, 5.156, 9.9], [1.625, 4.728, 11.104], [10.055, 2.446, 8.959], [4.059, 4.326, 6.009], [10.076, 6.903, 7.8], [2.625, 4.437, 13.989], [8.09, 0.757, 12.427], [9.13, 8.247, 5.922], [6.52, 6.773, 7.764], [8.006, 0.011, 5.854], [4.414, 9.385, 13.805], [5.602, 4.932, 5.943], [1.937, 6.441, 5.701], [0.64, 7.729, 9.748], [5.473, 0.71, 6.591], [9.111, 5.394, 11.626], [7.048, 4.171, 7.996], [9.183, 7.001, 11.65], [9.766, 10.467, 7.707], [8.709, 0.376, 10.06], [5.63, 8.261, 9.954], [4.489, 0.873, 16.215], [3.162, 1.208, 9.446], [5.289, 4.72, 9.689], [0.061, 5.079, 10.907], [3.003, 5.303, 5.163], [2.064, 6.485, 7.326], [9.36, 0.254, 11.521], [8.981, 4.95, 13.164], [1.61, 0.945, 9.809], [3.326, 8.451, 14.496], [3.913, 1.186, 6.435], [9.647, 7.996, 10.473], [6.817, 4.103, 9.687], [6.166, 0.204, 10.947], [2.216, 5.104, 12.553], [9.46, 9.825, 6.217], [7.933, 4.958, 10.526], [7.665, 1.368, 8.049], [1.809, 9.397, 5.958], [8.295, 7.979, 9.518], [6.841, 5.403, 6.94], [6.835, 9.361, 7.967], [9.955, 9.285, 11.451], [0.589, 2.084, 10.298], [6.793, 7.977, 8.822], [0.389, 10.054, 5.433], [3.007, 0.001, 5.726], [6.702, 1.513, 11.716], [3.948, 2.685, 5.717], [3.811, 4.257, 9.141], [1.074, 7.456, 8.161], [0.328, 6.162, 5.396], [9.141, 1.09, 8.723], [9.542, 6.713, 6.274], [4.498, 9.131, 12.213], [3.537, 4.511, 7.49], [3.779, 2.706, 9.723], [6.068, 1.777, 13.162], [1.564, 3.141, 10.951], [3.166, 1.264, 7.881], [1.465, 8.93, 7.521], [10.361, 1.497, 11.622], [5.919, 9.261, 14.474], [2.218, 7.992, 5.196], [0.417, 7.086, 15.504], [1.785, 9.784, 17.934], [8.254, 5.712, 6.161], [3.897, 10.371, 9.958], [6.946, 0.243, 7.097], [5.051, 9.572, 10.754], [9.807, 8.816, 23.4], [2.804, 2.319, 21.831], [8.052, 4.723, 23.826], [8.056, 0.909, 22.311], [9.802, 2.321, 21.828], [4.554, 0.909, 22.314], [6.278, 7.74, 19.7], [6.004, 4.227, 19.041], [2.804, 7.567, 21.815], [1.055, 9.961, 23.832], [3.207, 8.942, 17.658], [8.058, 9.965, 23.832], [9.806, 5.04, 22.012], [6.306, 8.818, 23.404], [6.304, 10.294, 22.022], [1.057, 6.154, 22.294], [2.672, 6.428, 17.946], [9.898, 5.988, 18.375], [4.552, 9.964, 23.837], [4.486, 9.087, 19.908], [9.81, 7.567, 21.812], [2.806, 3.572, 23.413], [6.305, 3.576, 23.408], [8.053, 2.279, 23.784], [2.579, 2.333, 19.672], [9.804, 3.573, 23.41], [9.807, 10.294, 22.016], [7.298, 1.878, 15.472], [6.465, 2.462, 19.69], [4.687, 5.224, 17.766], [4.557, 2.277, 23.788], [8.486, 4.56, 16.441], [2.651, 7.315, 15.942], [1.055, 0.908, 22.31], [9.844, 2.068, 19.716], [8.034, 6.376, 20.157], [1.055, 7.518, 23.77], [9.725, 8.732, 15.853], [1.056, 4.717, 23.828], [9.797, 7.572, 19.602], [6.393, 1.103, 18.211], [9.338, 8.608, 17.91], [6.305, 5.04, 22.006], [8.058, 7.525, 23.766], [6.3, 2.32, 21.828], [2.807, 5.037, 22.014], [2.906, 7.673, 19.64], [8.056, 6.158, 22.292], [7.982, 8.893, 19.944], [4.557, 4.721, 23.828], [8.356, 3.264, 18.871], [2.805, 8.816, 23.402], [0.804, 3.459, 19.543], [8.008, 10.154, 18.356], [1.051, 2.274, 23.785], [3.202, 3.915, 18.636], [7.798, 9.787, 16.313], [9.295, 9.906, 14.295], [6.307, 7.57, 21.814], [4.545, 1.448, 19.982], [1.171, 6.483, 20.163], [3.859, 3.453, 13.943], [0.939, 4.01, 16.6], [6.508, 6.548, 17.999], [4.559, 7.524, 23.766], [6.124, 9.062, 18.03], [7.497, 0.177, 14.471], [2.805, 10.292, 22.019], [0.954, 9.574, 16.6], [4.556, 6.461, 20.038], [4.556, 6.156, 22.293], [4.628, 10.472, 18.377], [1.239, 3.561, 14.412], [9.311, 5.724, 15.012], [5.258, 4.021, 16.387], [3.847, 0.423, 14.12], [8.044, 1.097, 20.232], [2.328, 1.156, 15.595], [2.571, 0.708, 18.336], [8.614, 2.608, 16.726], [6.418, 7.893, 16.287], [10.24, 2.465, 15.549], [5.316, 2.662, 14.996], [8.19, 7.27, 15.477], [0.662, 3.325, 15.563], [3.446, 0.799, 15.366], [1.013, 1.061, 20.266], [7.998, 5.2, 18.364], [1.203, 8.941, 19.231], [2.744, 5.597, 15.074], [9.471, 1.056, 17.998], [4.66, 6.912, 16.366], [1.222, 5.052, 18.424]]}, "structure_after_r2SCAN": {"cell_angstrom": [10.5, 10.5, 29.0], "elements": "O O Si O Si O Si O O O O Si O Si O O Si O O O O O O Si O O O O Si O O O Si Si Si O O Si O O Si O Si O O Si Si O O Si O Si Si O Si Si O O O O O O O O O O O Si O O Si Si Hf O O Hf O Hf Hf O O O O O O Hf O Hf O O O O O Hf Hf O Hf Hf O O Hf Hf O O Hf Hf Hf O O Hf O Hf O O O O O O Hf Hf O O O Hf O Hf O O O O O O O O O O O O Hf O O O Hf Hf O Sc O O O O O Sc Sc O Sc O C C O Sc O O O O Sc", "tags": "111000110001001010101111110011110111101001001100010100001011100110110101222222112212222211212222122111211211212111222212121211211121111121121121111111111111111111111", "positions_angstrom": [[6.521, 2.686, 10.228], [2.493, 5.253, 9.77], [1.367, 4.858, 10.878], [10.055, 2.446, 8.959], [4.059, 4.326, 6.009], [10.076, 6.903, 7.8], [2.195, 4.561, 13.631], [7.936, 1.4, 12.214], [9.13, 8.247, 5.922], [6.52, 6.773, 7.764], [8.006, 0.011, 5.854], [3.907, 9.472, 13.328], [5.602, 4.932, 5.943], [1.937, 6.441, 5.701], [0.654, 7.689, 9.75], [5.473, 0.71, 6.591], [8.973, 5.43, 11.453], [7.048, 4.171, 7.996], [9.166, 7.023, 11.634], [9.766, 10.467, 7.707], [8.721, 0.486, 10.135], [5.56, 8.209, 9.852], [4.002, 1.085, 15.534], [3.155, 1.338, 9.435], [5.165, 4.889, 9.624], [-0.196, 5.101, 10.562], [3.003, 5.303, 5.163], [2.064, 6.485, 7.326], [9.252, 0.281, 11.73], [8.883, 4.878, 12.962], [1.664, 0.993, 9.907], [2.761, 8.53, 13.891], [3.913, 1.186, 6.435], [9.655, 8.036, 10.448], [6.643, 4.19, 9.59], [6.313, -0.034, 11.046], [1.787, 5.446, 12.331], [9.46, 9.825, 6.217], [7.689, 5.006, 10.523], [7.665, 1.368, 8.049], [1.809, 9.397, 5.958], [8.279, 7.969, 9.518], [6.841, 5.403, 6.94], [6.835, 9.361, 7.967], [9.976, 9.353, 11.299], [0.534, 2.058, 10.368], [6.793, 7.977, 8.822], [0.389, 10.054, 5.433], [3.007, 0.001, 5.726], [6.536, 1.58, 11.372], [3.948, 2.685, 5.717], [3.705, 4.366, 9.114], [1.074, 7.456, 8.161], [0.328, 6.162, 5.396], [9.141, 1.09, 8.723], [9.542, 6.713, 6.274], [4.167, 9.051, 11.825], [3.537, 4.511, 7.49], [3.67, 2.85, 9.723], [5.586, 1.771, 12.68], [1.394, 3.271, 10.939], [3.166, 1.264, 7.881], [1.465, 8.93, 7.521], [10.401, 1.436, 11.722], [5.373, 9.456, 14.083], [2.218, 7.992, 5.196], [0.049, 7.336, 15.05], [1.244, 10.028, 17.21], [8.254, 5.712, 6.161], [4.138, 10.632, 9.826], [6.946, 0.243, 7.097], [5.046, 9.56, 10.579], [9.267, 9.023, 22.679], [2.263, 2.526, 21.11], [7.512, 4.93, 23.106], [7.516, 1.116, 21.591], [9.261, 2.528, 21.108], [4.014, 1.116, 21.594], [5.727, 7.972, 18.98], [5.438, 4.426, 18.422], [2.264, 7.774, 21.094], [0.515, 10.168, 23.111], [2.624, 9.154, 16.835], [7.518, 10.172, 23.112], [9.265, 5.246, 21.291], [5.766, 9.024, 22.683], [5.764, 10.5, 21.302], [0.517, 6.361, 21.574], [2.176, 6.631, 17.353], [9.345, 6.146, 17.595], [4.012, 10.171, 23.117], [3.957, 9.274, 19.117], [9.27, 7.774, 21.091], [2.266, 3.779, 22.692], [5.764, 3.782, 22.687], [7.513, 2.486, 23.063], [2.053, 2.522, 18.947], [9.263, 3.78, 22.69], [9.266, 10.5, 21.295], [6.83, 2.056, 14.93], [5.934, 2.646, 18.98], [4.135, 5.399, 17.101], [4.016, 2.484, 23.067], [7.731, 4.752, 15.817], [2.17, 7.44, 15.364], [0.515, 1.115, 21.59], [9.31, 2.284, 19.018], [7.523, 6.571, 19.455], [0.515, 7.725, 23.05], [9.286, 8.968, 15.129], [0.515, 4.924, 23.107], [9.25, 7.72, 18.864], [5.872, 1.286, 17.506], [8.848, 8.791, 17.205], [5.765, 5.247, 21.286], [7.518, 7.732, 23.045], [5.76, 2.526, 21.107], [2.267, 5.244, 21.293], [2.35, 7.882, 18.967], [7.516, 6.364, 21.572], [7.448, 9.088, 19.218], [4.016, 4.928, 23.108], [7.816, 3.463, 18.224], [2.265, 9.022, 22.682], [0.265, 3.657, 18.748], [7.52, 10.359, 17.642], [0.511, 2.481, 23.064], [2.613, 4.087, 17.85], [7.5, 10.048, 15.58], [8.834, 10.064, 13.356], [5.767, 7.777, 21.093], [4.012, 1.647, 19.255], [0.599, 6.67, 19.44], [3.459, 3.651, 13.422], [-0.124, 4.186, 15.756], [5.958, 6.752, 17.354], [4.019, 7.731, 23.045], [5.653, 9.276, 17.257], [6.959, 0.42, 13.842], [2.265, 10.499, 21.298], [0.306, 10.026, 15.935], [4.017, 6.67, 19.366], [4.016, 6.363, 21.572], [4.128, 10.684, 17.595], [0.87, 3.541, 13.841], [8.975, 5.86, 14.715], [4.815, 4.173, 15.825], [3.262, 0.488, 13.496], [7.518, 1.272, 19.517], [1.846, 1.404, 14.959], [2.079, 0.906, 17.639], [8.22, 2.865, 16.033], [5.957, 8.0, 15.605], [9.71, 2.391, 14.676], [4.914, 2.85, 14.443], [7.805, 7.475, 14.876], [0.014, 3.34, 14.752], [2.934, 0.992, 14.695], [0.488, 1.274, 19.548], [7.391, 5.364, 17.714], [0.701, 9.152, 18.504], [2.21, 5.487, 14.948], [8.966, 1.29, 17.308], [4.194, 7.046, 15.681], [0.678, 5.231, 17.618]]}, "run_times": ["melt and quench of 2 cells with the learned potential PET-MAD, 64 runs (165 atoms): 2,082 to 5,912 s each on 4 vCPUs (AMD EPYC, Intel Xeon).", "r²SCAN relaxation, 128 runs (165 atoms): 123 to 1,053 s each on 16 vCPUs (AMD EPYC, Intel Xeon).", "HSE06 single point, 4 runs (165 atoms): 531 to 640 s each on 16 vCPUs (AMD EPYC, Intel Xeon)."]}